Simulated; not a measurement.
{"formula": "V4MoSe9S", "space_group": "R3m", "property": "magnetic moments under pressure", "method": {"name": "r²SCAN+rVV10, from cells of slightly less and more volume with the shape and atoms relaxed, at 0 K", "program": "dft", "known_error": "In our tests of r²SCAN on three strongly magnetic metals, the net moment's fall with pressure was within 12% of the measured one in two of them, but three times too small in YFe₂, and in 29 crystals whose d ln m/d ln V was 1 or more, another meta-GGA found no magnetic order in half, and typically differed by a factor of two in the rest."}, "notes": ["Its molecules, chains or layers are only weakly bound to one another, so the modulus, and any slope per GPa, is rough.", "The remaining notes are on the crystal's structure and ground state.", "r²SCAN+rVV10 can give a metal moments that are too large, or that the real one lacks, and can choose the wrong order."], "caution": "The crystal's structure or ground state is in some doubt; see the notes after the results.", "structure": {"cell": {"a": 3.313, "c": 95.708}, "sites": [["V", "3a", 0, 0, 0], ["V", "3a", 0, 0, 0.1993], ["V", "3a", 0, 0, 0.4004], ["V", "3a", 0, 0, 0.5996], ["Mo", "3a", 0, 0, 0.7983], ["Se", "3a", 0, 0, 0.0505], ["Se", "3a", 0, 0, 0.0836], ["Se", "3a", 0, 0, 0.2497], ["Se", "3a", 0, 0, 0.2829], ["Se", "3a", 0, 0, 0.4824], ["Se", "3a", 0, 0, 0.6501], ["Se", "3a", 0, 0, 0.6833], ["Se", "3a", 0, 0, 0.8494], ["Se", "3a", 0, 0, 0.8825], ["S", "3a", 0, 0, 0.4494]], "relaxed_in": "r²SCAN+rVV10", "starting_structure": "a calculated one, made by putting other elements into a structure from the Materials Project or the Crystallography Open Database and relaxing it with the learned potential PET-OMat"}, "values": {"log_moment_slope_with_log_volume": 0.48, "hydrostatic_bulk_modulus_GPa": 34.3}, "ground_state": {"method": "r²SCAN+rVV10", "program": "dft", "energy_above_hull_meV_per_atom": 12, "magnetic_order": "ferrimagnetic", "kind_of_order_is_decided_in_this_method": false}, "notes_on_the_results": {"notes": ["With 2% less and more volume (steps of 0.02 in ln V), and the shape and atoms relaxed, in the same magnetic order, the pressure changes by +0.77 and −0.61 GPa, which is a bulk modulus of 34.3 GPa. Each 1% of volume changes a by 0.12% and c by 0.76%.", "The integral of the spin density's size, which is 0.40 μB per atom, changes by −1.02% when squeezed and by +0.90% when stretched, so d ln m/d ln V is 0.48.", "The remaining notes are on the crystal's structure and ground state.", "The magnetic order is undecided, since the lowest states are too close to rank with confidence. Its opposed V moments are equal, as in an antiferromagnet, and it counts as ferrimagnetic only because no symmetry relates their sites.", "The ground state's bands, in r²SCAN+rVV10, touch or overlap only slightly, and that functional can close a real gap."]}, "run_times": {"this_property": ["r²SCAN+rVV10 relaxation in a fixed cell, 5 runs (15 atoms, 361 k-points, spin-polarised): from 51 s (3 steps) to 97 s (5 steps) on 16 vCPUs (AMD EPYC), summing to 5.3 min."]}}